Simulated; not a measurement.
{"formula": "V2OF5", "space_group": "P1", "property": "magnetic ground state among collinear orders", "method": {"name": "r²SCAN+U (U = 1 eV on V)", "program": "dft", "known_error": "On oxides and halides with a U in our tests, it told rightly whether a magnet has a net moment or is an antiferromagnet in 158 of 184, missed measured ordered moments by 0.3 μB on average, and gave an order to 10 of 11 that really have none. Its competing phases and elements may have used any of our builds. Put on one zero, their energies agreed within 0.13 meV per atom in nine of ten, but about one magnetic run in fifty ended in another state."}, "notes": ["The moments are spins alone, and a site's is that within a sphere whose radius is about 0.4 of its atom's shortest bond.", "A label such as V1 counts that element's sites, in the structure's order.", "In our tests on five chlorides and bromides, the gap in r²SCAN with a U was up to 1.5 eV too narrow. We have tested no fluoride, whose gap may be several eV too narrow."], "caution": "Some of these results are doubtful; see the notes after them.", "values": {"magnetic_order": "ferromagnetic", "kind_of_order_is_decided_in_this_method": false, "net_moment_μB_per_formula_unit": 3.0, "magnetisation_T": 0.35, "site_moments_μB": {"V1": 0.89, "V2": 1.44, "V3": 1.44, "V4": 1.43, "V5": 0.88, "V6": 0.89, "V7": 0.88, "V8": 1.44, "O1": -0.19, "O2": -0.18, "O3": -0.18, "O4": -0.18}, "list_of_orders": [{"order": "spins opposed in all of the V4–V7 pairs at 3.69 Å, none of the V1–V6 pairs at 3.70 Å and none of the V2–V5 pairs at 3.73 Å", "energy_meV_per_magnetic_atom": -0.1}, {"order": "parallel spins", "energy_meV_per_magnetic_atom": 0}, {"order": "spins opposed in all of the V4–V7 pairs at 3.69 Å, none of the V1–V6 pairs at 3.70 Å and all of the V2–V5 pairs at 3.73 Å", "energy_meV_per_magnetic_atom": 0.1}]}, "structure": {"cell": {"a": 5.129, "b": 5.314, "c": 17.016, "alpha": 83.18, "beta": 81.44, "gamma": 61.36}, "sites": [["V", "1a", 0, 0, 0], ["V", "1a", 0.0961, 0.1155, 0.6254], ["V", "1a", 0.2469, 0.2189, 0.2487], ["V", "1a", 0.3525, 0.3464, 0.8773], ["V", "1a", 0.4588, 0.4937, 0.4916], ["V", "1a", 0.6115, 0.6313, 0.1297], ["V", "1a", 0.7535, 0.7042, 0.7445], ["V", "1a", 0.8666, 0.8468, 0.3757], ["O", "1a", 0.1825, 0.1751, 0.9618], ["O", "1a", 0.2485, 0.637, 0.4182], ["O", "1a", 0.5202, 0.8977, 0.186], ["O", "1a", 0.9835, 0.4401, 0.688], ["F", "1a", 0.0162, 0.0199, 0.2873], ["F", "1a", 0.0119, 0.3822, 0.1602], ["F", "1a", 0.1996, 0.7703, 0.5669], ["F", "1a", 0.2222, 0.8016, 0.0899], ["F", "1a", 0.2612, 0.6586, 0.9405], ["F", "1a", 0.2806, 0.2484, 0.5354], ["F", "1a", 0.4546, 0.0416, 0.811], ["F", "1a", 0.4583, 0.0719, 0.3399], ["F", "1a", 0.4578, 0.4307, 0.214], ["F", "1a", 0.4799, 0.9127, 0.6642], ["F", "1a", 0.5017, 0.5367, 0.7878], ["F", "1a", 0.699, 0.292, 0.0677], ["F", "1a", 0.7, 0.6903, 0.4641], ["F", "1a", 0.7228, 0.3098, 0.5817], ["F", "1a", 0.7374, 0.141, 0.9148], ["F", "1a", 0.7738, 0.7695, 0.0371], ["F", "1a", 0.7802, 0.1656, 0.4364], ["F", "1a", 0.9361, 0.5495, 0.3112], ["F", "1a", 0.9359, 0.9551, 0.714], ["F", "1a", 0.9634, 0.565, 0.8391]], "relaxed_in": "r²SCAN+U (U = 1 eV on V)", "starting_structure": "a calculated one from the Materials Project"}, "ground_state": {"method": "r²SCAN+U", "program": "dft", "energy_above_hull_meV_per_atom": 0}, "notes_on_the_results": {"notes": ["By their coarse meshes of k-points, the list's energies can be several meV off.", "The lowest orders that were compared lie within 1 meV per magnetic atom of each other, so in this method the crystal would order only below about 10 K, if at all, unless other pairs of spins couple more strongly.", "The magnetic order is undecided, since the lowest states are too close to rank with confidence. One of them has a net moment of 1.5 μB per formula unit, and the values are for another. The pairs that O or F bridges at over 140° are V–O–V at 3.48 Å (153 to 156°); and V–F–V at 3.67 to 3.84 Å (143 to 156°).", "This is the lowest state found from 51 collinear starts. The list's distances and energies, per V, are from rougher runs with fewer k-points, on the structure relaxed from parallel spins. The differences below zero are too small for those runs to tell, and the lowest had no final run. The list leaves out further states, from +0.2 up.", "The electrons with a U may settle in several states, and this is the lowest that a search found in this cell."]}}